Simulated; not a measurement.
{"material": "amorphous SiO₂/largely crystalline HfO₂ with an oxide layer of 75% W and 25% Ce", "family": "dipole layers between amorphous silica and largely crystalline hafnia", "design": {"dopant": "W", "codopant": "Ce", "share": 25}, "added_cations_1e14_per_cm2": {"Ce": 1.81, "W": 5.44}, "method": "Learned potentials made this structure. NEP89 quenched the two films, and PET-MAD relaxed them, and then, with every mass set to 25 u, melted the middle of the stack at 5000 K, held it at 3200 K for 4.5 ps, cooled it to 1400 K in 9 ps and then to 100 K, and relaxed it. r²SCAN at 500 eV (PAW, Γ point, dipole correction) then relaxed it for up to 12 steps, towards 0.12 eV/Å. Atoms tagged 0 stayed where the potentials put them, and those tagged 2 moved as one body. The undoped stacks' and crystalline oxides' values were calculated beforehand in the DFT code, with the same PAW files. A threshold shift is the vacuum step of a blank, which is the same stack with a layer of HfO₂, less this stack's.", "check_against_measurements": "This method missed its check: for six elements, differences between mean shifts were 0.32 V off, where 0.25 was allowed and predicting no change gives 0.44. That supports a large change's direction, and not its size. The other quantities are unchecked. No measured shift was compared for Ce. No measured shift was compared for W.", "limits": "There is no silicon channel, gate metal or fixed charge, and the layer was put at the interface by hand. The potentials have no explicit long-range electrostatics. PET-MAD's energies favour large dipoles more than r²SCAN's do, so it probably exaggerates differences between layers. The slab's free faces can set its gap. The melt's height is fixed by an assumed volume for each oxide, which the added thickness mostly repeats.", "note": "This is one small glass. Its step scatters from glass to glass by 0.6 to 1.2 V, depending on the layer, so only the mean of many is a prediction. A state's shares are as the DFT code divides it among the atoms, and another division would give other shares.", "zero_of_the_shifts": "The blank only adds HfO₂ to HfO₂, which should shift nothing, yet its vacuum step lies 0.26 ± 0.05 V from that of the stack with no layer, for an unknown cause. So the zero of these shifts is unsure by about that much, and those from the blank were mostly more negative than the measured ones.", "threshold_shift_of_all_cells_V": {"mean": -0.38, "standard_error": 0.066, "cells": 123, "mean_from_the_stack_with_no_layer": -0.108}, "r2SCAN": {"vacuum_step_hafnia_less_silica_eV": -1.25, "slab_gap_eV": 1.384, "highest_filled_state_shares": {"Si": 0.0, "O": 0.66, "Hf": 0.0, "Ce": 0.33, "W": 0.01}, "lowest_empty_state_shares": {"Si": 0.0, "O": 0.04, "Hf": 0.0, "Ce": 0.95, "W": 0.01}, "threshold_shift_V": -0.223, "largest_force_left_eV_per_angstrom": 0.083, "dopants": {"Ce": {"effective_coordination_number": 3.39, "oxygen_bond_angstrom": 2.075, "share_of_its_oxygens_on_Si": 0.11, "share_of_its_oxygens_on_Hf": 0.0}, "W": {"effective_coordination_number": 4.23, "oxygen_bond_angstrom": 1.823, "share_of_its_oxygens_on_Si": 0.04, "share_of_its_oxygens_on_Hf": 0.35}}, "Si_O_Si_bridges": 47, "oxygens_on_one_Si": 2, "O_O_bonds": 0}, "structure_from_the_learned_potentials": {"cell_angstrom": [10.5, 10.5, 31.0], "elements": "Si Si O O O O O Si O O Si O O O Si O O O Si O O Si Si O O O O Si O O O O Si O Si O Si O Si O O O O O Si O Si Si Si O O Si Si O O O O O O Si O O O O O Si O Si Si O Si O O O O Hf O Hf Hf Hf O O O O O O Hf Hf Hf O O O Hf Hf Hf O O O O O Hf O O O O Hf Hf O O Hf O Hf O O O Hf Hf O O O Hf Hf O O Hf O Hf Hf O Hf O Hf O O O O O O O O O O O O Ce W Ce O O O O W O O W O O O O O O O O W O O O O O O W O W O", "tags": "000111010100000011001001000110110001111011011111100000000101101100010110222122122112112112122112112122221111222212121212121111222122111111112222111111111111111111111111111111", "positions_angstrom": [[7.484, 8.54, 6.437], [7.099, 0.85, 6.426], [1.597, 6.34, 6.095], [5.471, 0.568, 12.15], [5.576, 4.435, 12.371], [8.226, 0.142, 11.874], [4.735, 9.194, 9.104], [1.877, 9.198, 11.881], [6.748, 2.186, 5.559], [10.063, 1.879, 11.454], [2.865, 2.581, 6.562], [6.34, 3.605, 7.67], [8.898, 7.745, 6.484], [1.711, 3.65, 6.125], [1.023, 4.974, 6.736], [5.766, 0.5, 7.325], [3.005, 5.23, 12.448], [8.247, 4.631, 12.323], [5.43, 6.338, 6.201], [4.28, 2.982, 5.922], [7.081, 2.489, 11.3], [6.027, 9.98, 8.576], [9.657, 0.68, 8.256], [10.048, 4.486, 10.12], [5.428, 6.012, 7.816], [2.886, 7.628, 8.052], [1.308, 4.886, 8.338], [4.034, 4.041, 12.009], [1.394, 6.304, 10.585], [9.919, 5.189, 6.545], [6.66, 0.31, 9.809], [0.409, 5.38, 12.82], [6.574, 5.019, 8.453], [10.076, 2.051, 9.05], [5.82, 3.424, 6.129], [1.65, 2.949, 10.394], [6.823, 0.887, 11.309], [3.708, 2.537, 12.624], [1.684, 6.167, 12.184], [6.456, 7.503, 5.771], [3.66, 1.255, 10.365], [8.936, 7.084, 13.041], [7.07, 8.876, 7.985], [1.869, 7.741, 12.646], [6.935, 4.107, 11.514], [6.708, 4.786, 10.045], [9.318, 5.555, 13.175], [3.907, 1.034, 11.974], [9.709, 0.304, 11.134], [3.097, 2.569, 8.162], [2.08, 8.963, 5.966], [1.762, 10.338, 6.796], [2.645, 7.499, 6.447], [8.332, 1.097, 7.446], [2.472, 10.2, 8.24], [7.482, 9.965, 5.626], [10.321, 6.966, 8.495], [2.448, 8.848, 10.408], [4.007, 6.961, 5.758], [0.468, 5.711, 9.438], [2.838, 10.395, 12.466], [2.395, 1.121, 6.041], [9.539, 10.252, 9.596], [3.999, 3.86, 10.371], [0.201, 0.15, 7.125], [9.241, 6.435, 7.374], [7.943, 5.784, 8.065], [0.055, 2.926, 10.282], [3.154, 8.936, 8.974], [0.307, 9.798, 11.824], [3.097, 2.656, 9.751], [5.884, 4.93, 5.473], [5.584, 4.155, 23.51], [5.586, 7.656, 23.504], [8.111, 0.662, 23.705], [0.149, 7.677, 21.339], [8.108, 7.66, 23.702], [4.327, 0.655, 25.088], [5.315, 0.676, 21.386], [9.577, 4.158, 25.1], [2.857, 7.652, 23.695], [4.565, 9.731, 14.61], [3.908, 4.151, 19.904], [0.337, 0.668, 23.506], [0.309, 1.474, 16.787], [1.406, 5.918, 21.861], [4.329, 4.153, 25.093], [7.878, 2.538, 20.082], [2.77, 9.487, 20.038], [5.617, 2.407, 25.468], [6.541, 5.568, 15.32], [0.333, 4.156, 23.517], [9.577, 7.659, 25.089], [7.956, 5.833, 20.05], [0.023, 4.159, 21.369], [3.178, 2.401, 25.522], [8.804, 1.56, 18.512], [1.467, 2.394, 21.834], [0.369, 9.41, 25.451], [8.254, 5.94, 17.815], [1.746, 9.406, 23.983], [0.335, 7.654, 23.506], [2.861, 0.658, 23.697], [3.178, 9.403, 25.509], [9.416, 6.015, 21.489], [0.238, 0.653, 21.443], [5.302, 4.164, 21.397], [9.434, 2.206, 21.354], [8.428, 5.914, 25.521], [9.581, 0.659, 25.091], [5.588, 0.666, 23.508], [1.741, 2.406, 23.996], [4.211, 2.404, 21.663], [5.617, 9.406, 25.455], [3.939, 0.722, 19.834], [6.993, 5.908, 23.993], [2.761, 2.445, 20.126], [8.109, 4.159, 23.714], [4.055, 7.583, 19.694], [3.179, 5.908, 25.519], [5.342, 7.623, 21.411], [6.996, 9.41, 23.992], [1.406, 0.604, 19.845], [3.144, 9.176, 17.985], [7.788, 9.337, 20.057], [6.733, 2.467, 21.828], [4.326, 7.653, 25.083], [1.741, 5.903, 23.996], [8.43, 9.409, 25.52], [2.684, 5.806, 20.197], [0.368, 5.91, 25.467], [6.993, 2.409, 23.998], [4.196, 9.368, 21.511], [6.835, 0.655, 19.987], [6.699, 9.369, 21.862], [2.175, 0.004, 15.908], [6.727, 5.873, 21.806], [6.758, 7.618, 19.924], [1.463, 9.413, 21.859], [8.241, 9.551, 18.107], [8.429, 2.408, 25.527], [5.617, 5.907, 25.46], [0.369, 2.405, 25.47], [2.858, 4.154, 23.711], [5.99, 7.848, 15.376], [2.16, 1.838, 16.488], [9.035, 9.082, 13.962], [4.153, 1.355, 16.494], [2.797, 5.956, 18.069], [2.134, 2.994, 15.245], [9.476, 9.528, 21.135], [9.533, 7.742, 17.535], [6.961, 8.85, 13.907], [0.232, 9.262, 14.573], [8.011, 5.074, 16.156], [9.232, 5.027, 14.767], [0.304, 6.695, 17.147], [0.012, 9.342, 17.364], [6.646, 4.176, 19.827], [7.76, 3.46, 16.618], [4.161, 5.943, 21.648], [1.544, 7.677, 19.953], [5.477, 6.694, 17.483], [3.856, 7.324, 17.727], [1.401, 4.182, 19.982], [3.648, 7.787, 15.952], [9.308, 7.559, 19.455], [8.486, 0.406, 15.736], [5.529, 9.324, 16.99], [9.141, 4.164, 19.849], [3.998, 10.069, 16.223], [2.464, 2.603, 18.074], [9.357, 0.41, 17.233], [8.455, 7.723, 16.017]]}, "structure_after_r2SCAN": {"cell_angstrom": [10.5, 10.5, 31.0], "elements": "Si Si O O O O O Si O O Si O O O Si O O O Si O O Si Si O O O O Si O O O O Si O Si O Si O Si O O O O O Si O Si Si Si O O Si Si O O O O O O Si O O O O O Si O Si Si O Si O O O O Hf O Hf Hf Hf O O O O O O Hf Hf Hf O O O Hf Hf Hf O O O O O Hf O O O O Hf Hf O O Hf O Hf O O O Hf Hf O O O Hf Hf O O Hf O Hf Hf O Hf O Hf O O O O O O O O O O O O Ce W Ce O O O O W O O W O O O O O O O O W O O O O O O W O W O", "tags": "000111010100000011001001000110110001111011011111100000000101101100010110222122122112112112122112112122221111222212121212121111222122111111112222111111111111111111111111111111", "positions_angstrom": [[7.484, 8.54, 6.437], [7.099, 0.85, 6.426], [1.597, 6.34, 6.095], [5.456, 0.578, 12.158], [5.506, 4.432, 12.359], [8.175, 0.152, 11.857], [4.735, 9.194, 9.104], [1.857, 9.199, 11.87], [6.748, 2.186, 5.559], [10.006, 1.881, 11.459], [2.865, 2.581, 6.562], [6.34, 3.605, 7.67], [8.898, 7.745, 6.484], [1.711, 3.65, 6.125], [1.023, 4.974, 6.736], [5.766, 0.5, 7.325], [2.903, 5.211, 12.491], [8.182, 4.628, 12.294], [5.43, 6.338, 6.201], [4.28, 2.982, 5.922], [7.029, 2.507, 11.27], [6.027, 9.98, 8.576], [9.657, 0.68, 8.256], [10.036, 4.478, 10.118], [5.428, 6.012, 7.816], [2.886, 7.628, 8.052], [1.308, 4.886, 8.338], [3.958, 4.048, 12.022], [1.351, 6.289, 10.617], [9.919, 5.189, 6.545], [6.644, 0.327, 9.796], [0.275, 5.486, 12.883], [6.574, 5.019, 8.453], [10.076, 2.051, 9.05], [5.82, 3.424, 6.129], [1.622, 2.91, 10.404], [6.784, 0.914, 11.286], [3.659, 2.535, 12.632], [1.594, 6.181, 12.226], [6.456, 7.503, 5.771], [3.664, 1.268, 10.37], [8.78, 7.179, 12.66], [7.07, 8.876, 7.985], [1.846, 7.757, 12.661], [6.865, 4.119, 11.504], [6.658, 4.8, 10.04], [9.152, 5.7, 13.087], [3.886, 1.038, 11.981], [9.692, 0.298, 11.147], [3.097, 2.569, 8.162], [2.08, 8.963, 5.966], [1.762, 10.338, 6.796], [2.645, 7.499, 6.447], [8.332, 1.097, 7.446], [2.472, 10.2, 8.24], [7.482, 9.965, 5.626], [10.321, 6.966, 8.495], [2.448, 8.835, 10.408], [4.007, 6.961, 5.758], [0.455, 5.704, 9.442], [2.84, 10.378, 12.461], [2.395, 1.121, 6.041], [9.515, 10.258, 9.599], [3.93, 3.885, 10.383], [0.201, 0.15, 7.125], [9.241, 6.435, 7.374], [7.943, 5.784, 8.065], [0.028, 2.918, 10.295], [3.154, 8.936, 8.974], [0.318, 9.824, 11.806], [3.072, 2.657, 9.754], [5.884, 4.93, 5.473], [4.672, 4.203, 23.467], [4.674, 7.704, 23.46], [7.199, 0.71, 23.661], [-0.724, 7.723, 21.297], [7.196, 7.708, 23.658], [3.415, 0.703, 25.044], [4.442, 0.726, 21.334], [8.665, 4.206, 25.056], [1.945, 7.7, 23.651], [4.242, 10.035, 14.921], [3.031, 4.196, 19.854], [-0.575, 0.716, 23.463], [-0.514, 1.485, 16.629], [0.521, 5.97, 21.809], [3.417, 4.201, 25.05], [6.996, 2.584, 20.004], [1.89, 9.544, 20.003], [4.705, 2.455, 25.424], [6.037, 5.681, 15.244], [-0.579, 4.203, 23.473], [8.665, 7.706, 25.045], [7.093, 5.876, 19.971], [-0.854, 4.212, 21.316], [2.266, 2.449, 25.479], [7.856, 1.713, 18.317], [0.568, 2.45, 21.793], [-0.543, 9.458, 25.407], [7.538, 5.982, 17.756], [0.834, 9.454, 23.94], [-0.577, 7.702, 23.462], [1.949, 0.706, 23.654], [2.266, 9.451, 25.465], [8.529, 6.068, 21.429], [-0.651, 0.694, 21.406], [4.426, 4.217, 21.342], [8.545, 2.224, 21.254], [7.516, 5.961, 25.478], [8.669, 0.707, 25.048], [4.676, 0.713, 23.465], [0.83, 2.453, 23.953], [3.326, 2.456, 21.626], [4.705, 9.454, 25.412], [3.067, 0.778, 19.804], [6.081, 5.956, 23.95], [1.875, 2.496, 20.097], [7.197, 4.207, 23.67], [3.229, 7.643, 19.646], [2.267, 5.956, 25.476], [4.477, 7.67, 21.361], [6.084, 9.458, 23.948], [0.524, 0.652, 19.818], [2.217, 9.239, 17.981], [6.916, 9.382, 20.0], [5.846, 2.522, 21.77], [3.414, 7.701, 25.04], [0.829, 5.951, 23.952], [7.518, 9.457, 25.476], [1.822, 5.866, 20.126], [-0.544, 5.958, 25.424], [6.081, 2.457, 23.955], [3.319, 9.415, 21.474], [5.98, 0.701, 19.939], [5.818, 9.416, 21.807], [1.574, 0.086, 15.796], [5.84, 5.915, 21.755], [5.907, 7.658, 19.875], [0.573, 9.457, 21.822], [7.419, 9.65, 18.063], [7.518, 2.456, 25.484], [4.705, 5.955, 25.416], [-0.543, 2.453, 25.427], [1.946, 4.202, 23.667], [5.328, 7.943, 15.434], [1.344, 1.852, 16.469], [8.432, 9.009, 13.824], [3.371, 1.436, 16.838], [1.995, 6.077, 17.996], [1.449, 3.006, 15.23], [8.586, 9.584, 21.098], [8.814, 7.863, 17.54], [6.237, 8.394, 13.797], [-0.485, 9.212, 14.655], [7.544, 5.24, 16.021], [8.854, 5.428, 14.703], [-0.428, 6.797, 17.158], [-0.778, 9.482, 17.423], [5.774, 4.229, 19.764], [7.408, 3.566, 16.266], [3.273, 6.0, 21.593], [0.682, 7.725, 19.919], [4.668, 6.653, 17.413], [3.102, 7.423, 17.683], [0.524, 4.254, 19.938], [2.944, 7.98, 15.924], [8.468, 7.643, 19.428], [7.627, 0.378, 15.647], [4.626, 9.254, 17.381], [8.269, 4.204, 19.81], [3.336, 10.186, 16.422], [1.499, 2.65, 18.063], [8.484, 0.497, 17.143], [7.756, 7.815, 16.025]]}, "run_times": ["melt and quench of 2 cells with the learned potential PET-MAD, 64 runs (174 atoms): 2,205 to 5,605 s each on 4 vCPUs (AMD EPYC, Intel Xeon).", "r²SCAN relaxation, 128 runs (174 atoms): 479 to 16,549 s each on 16 vCPUs (AMD EPYC, Intel Xeon).", "HSE06 single point, 4 runs (174 atoms): 662 to 1,140 s each on 16 vCPUs (AMD EPYC, Intel Xeon)."]}